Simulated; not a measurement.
{"formula": "Cs2CaF4", "space_group": "I4/mmm", "property": "electronic permittivity and Born charges", "method": {"name": "HSE06 perturbation theory, with the ions held, on the structure from r²SCAN", "program": "dft", "known_error": "In our tests of HSE06 on 19 crystals without moments, the electronic permittivity was typically 2% from the measured one, and at worst 35% too low."}, "notes": ["The indices and the reflectance, at normal incidence, hold well below the gap and above the vibrations, and the polarisability is by Clausius and Mossotti's relation. A single permittivity is a mean over directions, and the single index and the reflectance follow from the mean electronic permittivity. The principal indices are listed lowest first, and the birefringence is their spread.", "Tensors have x along a and y in the plane of a and b, and a Born tensor is that of the atom at its site's listed position, with a row for each direction of the field. An element's sites are numbered in the structure's order.", "The structure's stability wasn't tested in HSE06.", "The remaining notes are on the crystal's structure and ground state.", "The gap of a halide in r²SCAN is typically 25 to 35% too narrow, by our tests."], "structure": {"cell": {"a": 4.491, "c": 14.869}, "sites": [["Cs", "4e", 0, 0, 0.3508], ["Ca", "2a", 0, 0, 0], ["F", "4c", 0, 0.5, 0], ["F", "4e", 0, 0, 0.1513]], "relaxed_in": "r²SCAN", "starting_structure": "a calculated one from the Materials Project"}, "values": {"electronic_permittivity": 2.18, "refractive_index": 1.48, "principal_refractive_indices": [1.474, 1.474, 1.479], "birefringence": 0.005, "reflectance_below_the_gap": 0.037, "electronic_polarisability_Å3_per_formula_unit": 10.1, "electronic_permittivity_tensor": [[2.17, 0, 0], [0, 2.17, 0], [0, 0, 2.19]], "born_charges_e": [{"site": "Cs", "mean": 1.31, "tensor": [[1.28, 0, 0], [0, 1.28, 0], [0, 0, 1.36]]}, {"site": "Ca", "mean": 2.35, "tensor": [[2.37, 0, 0], [0, 2.37, 0], [0, 0, 2.32]]}, {"site": "F1", "mean": -1.23, "tensor": [[-1.1, 0, 0], [0, -1.53, 0], [0, 0, -1.06]]}, {"site": "F2", "mean": -1.25, "tensor": [[-1.15, 0, 0], [0, -1.15, 0], [0, 0, -1.46]]}]}, "ground_state": {"method": "r²SCAN", "program": "dft", "energy_above_hull_meV_per_atom": 0, "magnetic_order": "none"}, "run_times": {"this_property": ["HSE06 single point (7 atoms, 25 k-points): 4 s on 16 vCPUs (AMD EPYC).", "HSE06 DFPT permittivity and Born charges with their ground state (7 atoms, 25 k-points, further k-points of its own for the field's response): 15 s on 16 vCPUs (Intel Xeon).", "Together these used 5.1 vCPU-minutes."]}}